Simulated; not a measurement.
{"formula": "Cs2UTe3", "space_group": "C2/m", "property": "magnetic ordering temperature, exchange couplings and magnons", "method": {"name": "r²SCAN linear response, with a classical Monte Carlo", "program": "The DFT code and UppASD 6.0.2", "known_error": "Our tests had too few crystals with such spins to give its error."}, "notes": ["The spins are turned slightly, with all the electrons free to relax, and the energy is mapped on E = −Σ J e·e over pairs of unit vectors, so a positive J favours parallel spins.", "The response is on a k-mesh of 63 points, with 132 empty bands and a smearing of 0.05 eV.", "The Curie–Weiss temperature is much rougher than an ordering temperature, and can have the wrong sign where couplings compete.", "With the same couplings, quantum spins S would have mean-field and Curie–Weiss temperatures (S + 1)/S times as large as these classical ones.", "The remaining notes are on the crystal's structure and ground state.", "A partly filled 5f shell has several states in r²SCAN, and a calculation can end in one that is up to 0.1 eV per atom above the lowest, with another gap and another ranking of the magnetic orders.", "The ground state's moments on uranium are the spins alone, without the orbital moments that spin–orbit coupling brings. The real moments on uranium, and their order, may be quite different, or they may vanish.", "With moments on an open 5f shell, the gap in r²SCAN+rVV10 was typically one to two thirds of HSE06's in our tests, both without spin–orbit coupling, which may narrow them.", "With spin–orbit coupling a gap in r²SCAN+rVV10 is usually too narrow, so it needn't be nearer the real one than the gap without.", "r²SCAN+rVV10 can choose the wrong magnetic order, or give one to a crystal that really has none."], "caution": "Some of these results are doubtful; see the notes after them.", "values": {"neel_temperature_K": null}, "structure": {"cell": {"a": 8.277, "b": 14.264, "c": 9.306, "beta": 107.4}, "sites": [["Cs", "2a", 0, 0, 0], ["Cs", "2d", 0, 0.5, 0.5], ["Cs", "4g", 0, 0.3543, 0], ["U", "4h", 0, 0.1687, 0.5], ["Te", "4i", 0.1786, 0, 0.6934], ["Te", "8j", 0.2355, 0.1946, 0.2967]], "relaxed_in": "r²SCAN+rVV10", "starting_structure": "a calculated one, made by putting other elements into a structure from the Materials Project or the Crystallography Open Database and relaxing it with the learned potential PET-OMat"}, "ground_state": {"method": "r²SCAN+rVV10", "program": "dft", "energy_above_hull_meV_per_atom": 31, "magnetic_order": "antiferromagnetic"}, "notes_on_the_results": {"notes": ["Because of the f moments of U, none of the figures below is given as a value.", "In this calculation it is an insulator. Its spins are U 2.05 μB, with what they induce around them. Spin–orbit coupling is left out, and the functional describes the f moments of U badly, so what follows may be far from the truth.", "The chief couplings in meV, each with the first atom's number of such neighbours and how their spins lie: U–U −2.70 (2 at 4.74 Å, opposed), −3.43 (1 at 4.81 Å, opposed), −0.16 (4 at 8.25 Å, parallel), −0.24 (2 at 8.28 Å, parallel).", "All of one atom's couplings add up to: U +7.79 meV. In such a sum each counts as positive where it favours this order. The model fades them out between 7 and 14 Å, and each sum is of the faded ones, though the chief couplings are given whole. In the model, parallel spins lie 8.8 meV per spin above this order, with the structure held.", "This order isn't quite stable in the model, but cooling it in UppASD finds nothing that is lower by a thousandth of its energy.", "In a classical Monte Carlo (UppASD) it orders at 8.6 K, against 30 K in mean field. In one direction its order has next to no stiffness, since its layers or chains are hardly coupled or since couplings cancel, and a lone layer or chain of such spins never quite orders. So the Monte Carlo's figure is only an estimate: the temperature at which the order spreads across the finite sample that was simulated, or across one of its layers. Whether and where the real crystal orders would depend on its anisotropy and on quantum fluctuations, which are left out. The Curie–Weiss temperature is −38 K for these classical spins.", "Magnons, by UppASD's linear spin-wave theory without anisotropy: their band is 7.2 meV wide, and long waves travel at 3.9 km/s in the fastest direction. The long waves' speed in the slowest direction couldn't be settled.", "In our tests this response put near neighbours' couplings up to about 4 meV too far in favour of the order that it started from. With couplings as weak as these, that can decide whether the order is stable, and raise its temperature and its magnons' energies and speeds.", "The remaining notes are on the crystal's structure and ground state.", "The crystal lies 31 meV per atom above another structure of this formula, one built by analogy with a form of Rb₂ZrTe₃, in space group P2_1/c."]}, "run_times": {"this_property": ["r²SCAN single point (12 atoms, 30 k-points, spin-polarised, light settings): 58 s on 4 vCPUs (Intel Xeon).", "r²SCAN single point with exchange couplings (12 atoms, 63 k-points, spin-polarised): 9.8 min on 32 vCPUs (Intel Xeon).", "UppASD, classical Heisenberg Monte Carlo temperature scan with the model's ground state and spin waves (2 spins and 42 couplings per cell, supercells of some thousands of spins): 48 s on 16 vCPUs (AMD EPYC).", "Together these used 5.5 vCPU-hours."]}}